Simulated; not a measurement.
{"formula": "Ni3Zn2Al", "space_group": "P4/mmm", "property": "Bader charges", "method": {"name": "r²SCAN, with Bader's analysis of the density", "program": "our DFT code", "known_error": "In our tests on over 100 crystals, our DFT code's and VASP's mean charges of an element differed by 0.01 e in the median, and by about 0.3 e at most, in perchlorates, where our DFT code's match a calculation with all the electrons."}, "notes": ["Sites are numbered by element in the order of the structure's list, and are given only where an element's atoms differ by 0.05 e or more.", "A Bader charge is not an oxidation state: in a salt it's usually smaller, and in an alloy it also counts how the atoms share the space.", "Our own script averages the atoms' charges, and gives any maximum of the density on a bond between two like atoms of a non-metal or metalloid to those atoms.", "Electrons between the atoms, as in an electride, count as an atom's unless the density has a maximum there."], "values": {"mean_charges_e": {"Ni": -0.8, "Zn": 0.23, "Al": 1.95}, "charges_of_unlike_sites_e": {"Ni1": -0.24, "Ni2": -1.09}, "mean_basin_volumes_Å3": {"Ni": 14.0, "Zn": 11.3, "Al": 5.3}}, "structure": {"cell": {"a": 2.755, "c": 9.196}, "sites": [["Ni", "1a", 0, 0, 0], ["Ni", "2g", 0, 0, 0.3383], ["Zn", "2h", 0.5, 0.5, 0.1671], ["Al", "1d", 0.5, 0.5, 0.5]], "relaxed_in": "r²SCAN", "starting_structure": "a calculated one from the Alexandria database"}, "ground_state": {"method": "r²SCAN", "program": "our DFT code", "energy_above_hull_meV_per_atom": 3, "magnetic_order": "none"}, "run_times": {"this_property": ["Our DFT code, r²SCAN single point with Bader charges (6 atoms, 1,296 k-points): 19 s on 4 vCPUs (AMD EPYC)."]}}